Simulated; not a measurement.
{"formula": "SrPdSn2Ge", "space_group": "I4mm", "property": "band gap", "method": {"name": "HSE06, without phonons or spin–orbit coupling", "program": "dft", "known_error": "In our tests HSE06 closed several narrow gaps, of up to 0.3 eV, and an optical one of 0.75 eV. A zero can also be false where the real crystal has a lower symmetry."}, "values": {"band_gap_eV": 0.0, "band_gap_with_spin_orbit_eV": null}, "structure": {"cell": {"a": 4.694, "c": 11.005}, "sites": [["Sr", "2a", 0, 0, 0], ["Pd", "2a", 0, 0, 0.3633], ["Sn", "4b", 0, 0.5, 0.2445], ["Ge", "2a", 0, 0, 0.586]], "relaxed_in": "r²SCAN", "starting_structure": "a calculated one from the Open Quantum Materials Database"}, "ground_state": {"method": "r²SCAN", "program": "dft", "energy_above_hull_meV_per_atom": 0, "band_gap_eV": 0.0, "band_gap_with_spin_orbit_eV": 0.0, "magnetic_order": "none"}, "notes_on_the_results": {"notes": ["HSE06 with spin–orbit coupling wasn't run, since so plain a metal would have no gap with it either."]}, "run_times": {"this_property": ["HSE06 single point with band energies (5 atoms, 147 k-points, bands at 8 k-points): 18 s on 16 vCPUs (AMD EPYC)."]}}